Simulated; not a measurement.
{"formula": "CsCe(CO3)2", "space_group": "C2/c", "property": "orbital make-up of the electronic states", "method": {"name": "r²SCAN+U (U = 1 eV on Ce), with Löwdin's projections of the states", "program": "dft", "known_error": "We haven't tested it with a U on an f shell, and without a U another choice of orbitals often changes a share by 10 to 60% of itself, and typically moves a centre by 0.1 eV, or by 0.3 for an early metal's d and 0.7 for a metal's p."}, "notes": ["The DFT code projects the states on free atoms' orbitals, made orthogonal by Löwdin's method, and our own script averages over energy, so counts and shares are approximate.", "A shell's centre is the mean energy of the middle 80% of its filled states, over all its element's atoms, and its marks are the means around their 10% and 90% points. Its count includes its share of the bonds, so a formally empty shell has one too.", "What a shell has below the lowest energy that is counted, as in the 2s bands of N, O and F, is left out, so its count can be short.", "Energies are from the valence-band top, and states are counted down to −12 eV, or −17 for Cs 5p. A shell may have gaps between its marks, so its centre is a mean and needn't be a level. Weight in a distant band can pull a mark far out, and the centre too.", "The U lowers the filled states of the shell that it acts on and raises the empty ones, so these figures depend on its size.", "The shares of the highest filled and the lowest empty state are means over any states that are degenerate with them. Those within 0.3 eV can differ, since a flatter band nearby can outweigh that state.", "The rest of the states lies in shells that aren't named, such as most elements' outer s, or in no orbital, as between the atoms. Most metals' empty p shells aren't projected on, so their neighbours' counts and shares take in part of that weight.", "The empty d shell of Cs isn't projected on, so the other atoms' shares take in part of that weight.", "The d shell of Ce is wide enough to take in part of the neighbours' states, so its weight in the filled states can be too high.", "These states are calculated without spin–orbit coupling, which would split Ce 4f and Cs 5p.", "The remaining notes are on the crystal's structure and ground state.", "In our tests on UO₂, CeO₂ and CeF₃, the gap in r²SCAN+U was about 1 to 3 eV too narrow (against the measured gaps in Chen and Kaltsoyannis, J. Phys. Chem. C 126, 11426, 2022; Lukens et al., Chemical Science, 2023; and Itoh et al., Journal of Luminescence, 2009).", "r²SCAN+U can choose the wrong magnetic order, or give one to a crystal that really has none."], "caution": "The crystal's structure or ground state is in some doubt; see the notes after the results.", "values": {"filled_shells": {"Cs 5p": {"electrons_per_atom": 6.0, "centre_eV": -8.17, "lower_mark_eV": -8.9, "upper_mark_eV": -6.9}, "Ce 5d": {"electrons_per_atom": 1.1, "centre_eV": -5.88, "lower_mark_eV": -9.6, "upper_mark_eV": -2.9}, "Ce 4f": {"electrons_per_atom": 1.2, "centre_eV": -0.22, "lower_mark_eV": -3.4, "upper_mark_eV": 0.0}, "C 2p": {"electrons_per_atom": 1.4, "centre_eV": -7.83, "lower_mark_eV": -8.8, "upper_mark_eV": -7.0}, "O 2p": {"electrons_per_atom": 4.7, "centre_eV": -4.94, "lower_mark_eV": -8.9, "upper_mark_eV": -2.7}}, "shares_within_0.3_eV_of_the_valence_band_top_percent": {"Ce 4f": 99, "O 2p": 1}, "shares_within_0.3_eV_of_the_conduction_band_bottom_percent": {"Ce 4f": 96, "O 2p": 2, "Ce 5d": 1, "C 2p": 1, "the rest": 1}, "shares_of_the_highest_filled_state_percent": {"Ce 4f": 99, "O 2p": 1}, "shares_of_the_lowest_empty_state_percent": {"Ce 4f": 97, "Ce 5d": 1, "O 2p": 1, "the rest": 1}, "other_spins_edge_below_the_valence_band_top_eV": 2.06, "other_spins_edge_above_the_conduction_band_bottom_eV": 0.72, "top_and_bottom_have_opposite_spins": false}, "structure": {"cell": {"a": 9.268, "b": 9.67, "c": 7.472, "beta": 111.61}, "sites": [["Cs", "4e", 0, 0.1066, 0.25], ["Ce", "4e", 0, 0.6043, 0.25], ["C", "8f", 0.2227, 0.3799, 0.2456], ["O", "8f", 0.0885, 0.3821, 0.1037], ["O", "8f", 0.1768, 0.2129, 0.7424], ["O", "8f", 0.2477, 0.4749, 0.3733]], "relaxed_in": "r²SCAN+U (U = 1 eV on Ce)", "starting_structure": "a calculated one from the Alexandria database"}, "ground_state": {"method": "r²SCAN+U", "program": "dft", "energy_above_hull_meV_per_atom": 0, "magnetic_order": "ferromagnetic", "kind_of_order_is_decided_in_this_method": false}, "notes_on_the_results": {"notes": ["The highest energy at which Cs 5p holds most of the states is −8.58 eV, with no empty range between that and the next filled states.", "The remaining notes are on the crystal's structure and ground state.", "The magnetic order is undecided, since the lowest states are too close to rank with confidence.", "The electrons with a U may settle in several states, and this is the lowest that a search found in this cell."]}, "run_times": {"this_property": ["r²SCAN+U single point with density of states (20 atoms, 4×4×4 k-mesh, 648-point k-mesh for the density of states, spin-polarised): 2.2 min on 16 vCPUs (Intel Xeon)."]}}